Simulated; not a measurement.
{"formula": "CsV2MoO8", "space_group": "P-1", "property": "refractive index and optical absorption", "method": {"name": "r²SCAN+U by independent particles, moved to HSE06's gap, without excitons, local fields, phonons or spin–orbit coupling", "program": "dft", "known_error": "We have no test on magnets, and in our tests on 54 other crystals with direct gaps over 1.2 eV, it missed the refractive index measured below the gap by 3% on average."}, "notes": ["In a magnet one shift for all transitions is crude, and those within an ion's own shell, which colour many such crystals, are missing.", "The onsets share the error of HSE06's gap. In our one test on a magnet of a 4d or 5d metal HSE06's gap was about 2 eV wider than the measured one, and in 44 magnetic insulators of 3d metals it missed by 0.7 eV on average.", "The remaining notes are on the crystal's structure and ground state.", "The gap in r²SCAN+U may be too narrow, but a U on Mo or W can also open a gap in a crystal that is really a metal.", "r²SCAN+U can choose the wrong magnetic order, or give one to a crystal that really has none.", "A U can give moments to a compound with one d electron that really has none, as it does the metal SrVO₃, and VO₂, whose ions really pair.", "With a U, an order of the d orbitals can distort a crystal far more than it really does."], "caution": "Some of these results are doubtful; see the notes after them.", "values": {"refractive_index_at_long_wavelengths": 2.15, "electronic_permittivity": 4.62, "refractive_index_at_589_nm": 2.19, "refractive_index_at_589_nm_by_polarisation": {"at 54° from a": 1.98, "at 13° from c": 2.28, "at 26° from b": 2.3}, "birefringence_at_long_wavelengths": 0.151, "birefringence_at_589_nm": 0.328, "abbe_number": null, "onset_of_direct_absorption_at_1_per_μm_eV": 1.4, "onset_above_band_gap_eV": 0.09, "onset_of_direct_absorption_at_10_per_μm_eV": 3.04, "direct_absorption_at_589_nm_per_μm": 1.3, "efficiency_of_an_ideal_solar_cell_0.5_μm_thick_by_direct_absorption_percent": 27.1}, "structure": {"cell": {"a": 5.395, "b": 5.426, "c": 8.459, "alpha": 86.92, "beta": 87.64, "gamma": 62.38}, "sites": [["Cs", "1a", 0, 0, 0], ["V", "2i", 0.3588, 0.3632, 0.3074], ["Mo", "1b", 0, 0, 0.5], ["O", "2i", 0.2001, 0.2124, 0.4282], ["O", "2i", 0.2183, 0.715, 0.3436], ["O", "2i", 0.2725, 0.8064, 0.6553], ["O", "2i", 0.314, 0.3332, 0.123]], "relaxed_in": "r²SCAN+U (U = 1 eV on V and 2.7 eV on Mo)", "starting_structure": "a calculated one from the Alexandria database"}, "ground_state": {"method": "r²SCAN+U", "program": "dft", "energy_above_hull_meV_per_atom": 13, "magnetic_order": "antiferromagnetic"}, "notes_on_the_results": {"notes": ["Every transition is moved up by 0.28 eV, which makes the least direct gap 1.40 eV, as in HSE06. The band gap in HSE06 is 1.31 eV, and without phonons nothing is absorbed between the two.", "The transition across r²SCAN+U's least direct gap is weak: its Kane energy 2|p|²/m is 0.16 eV, as a mean over polarisations. No transition at that point up to 3.0 eV higher has a mean Kane energy of 1 eV.", "Some polarisation reaches 1 per μm at 1.40 eV, and at 3.01 eV all of them do, a spread of 1.61 eV. The first polarisation lies at 55° from b and the last at 26° from c, 90° apart. In between, the strongest absorption falls back to 1.4 per μm, at 2.46 eV.", "Up to 8 eV, the mean ε₂, smoothed by 0.1 eV, has peaks of 1.2 at 1.5 eV, 0.81 at 2.6 eV and 4.6 at 4.8 eV.", "Light of 589 nm lies above the direct gap, so the index there is the real part of a complex one, which we haven't tested and which can change fast with the wavelength. The mean index rises by 0.2505 from 656 to 486 nm, for an Abbe number of 4.8, which doesn't count, since the crystal absorbs at or near those wavelengths.", "Sunlight (AM1.5G) offers 35.7 mA/cm² above the band gap of 1.31 eV, of which a film 500 nm thick on a mirror, with no reflection at its front, absorbs 29.2 by direct transitions. With only the radiative loss of a perfect absorber with that gap, a film's efficiency would be 27.1%.", "HSE06 can hold up moments and open a false gap in a compound of a 4d or 5d metal that is really a metal, as many ruthenates and molybdates are.", "The remaining notes are on the crystal's structure and ground state.", "The crystal's relaxation began in space group P-3m1 with 12 atoms in the primitive cell, and didn't keep that symmetry."]}, "run_times": {"this_property": ["HSE06 single point with band energies, 2 runs (24 atoms, 24 k-points, bands at 6 k-points, spin-polarised): 69 to 84 s each on 32 vCPUs (Intel Xeon).", "PBEsol+U single point, 2 runs (24 atoms, 8 k-points, spin-polarised): 17 to 23 s each on 4 vCPUs (Intel Xeon).", "PBEsol+U search for the lowest filling of the orbitals (24 atoms, 8 k-points, spin-polarised, light settings): 3.2 min on 4 vCPUs (Intel Xeon).", "r²SCAN+U single point with independent-particle optics (24 atoms, 90 k-points, 214 bands, k·p interpolation between the k-points, spin-polarised): 3.8 min on 16 vCPUs (Intel Xeon).", "r²SCAN+U single point with independent-particle optics (24 atoms, 90 k-points, 1 k-point for the optics, 63 empty bands, spin-polarised): 2.6 min on 16 vCPUs (Intel Xeon).", "Together these used 3.3 vCPU-hours."]}}